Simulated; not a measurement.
{"material": "amorphous SiO₂/largely crystalline HfO₂ with an oxide layer of 75% Ce and 25% Lu", "family": "dipole layers between amorphous silica and largely crystalline hafnia", "design": {"dopant": "Lu", "codopant": "Ce", "share": 75}, "added_cations_1e14_per_cm2": {"Ce": 5.44, "Lu": 1.81}, "method": "Learned potentials made this structure. NEP89 quenched the two films, and PET-MAD relaxed them, and then, with every mass set to 25 u, melted the middle of the stack at 5000 K, held it at 3200 K for 4.5 ps, cooled it to 1400 K in 9 ps and then to 100 K, and relaxed it. r²SCAN at 500 eV (PAW, Γ point, dipole correction) then relaxed it for up to 12 steps, towards 0.12 eV/Å. Atoms tagged 0 stayed where the potentials put them, and those tagged 2 moved as one body. The undoped stacks' and crystalline oxides' values were calculated beforehand in the DFT code, with the same PAW files. A threshold shift is the vacuum step of a blank, which is the same stack with a layer of HfO₂, less this stack's.", "check_against_measurements": "This method missed its check: for six elements, differences between mean shifts were 0.32 V off, where 0.25 was allowed and predicting no change gives 0.44. That supports a large change's direction, and not its size. The other quantities are unchecked. No measured shift was compared for Ce. No measured shift was compared for Lu.", "limits": "There is no silicon channel, gate metal or fixed charge, and the layer was put at the interface by hand. The potentials have no explicit long-range electrostatics. PET-MAD's energies favour large dipoles more than r²SCAN's do, so it probably exaggerates differences between layers. The slab's free faces can set its gap. The melt's height is fixed by an assumed volume for each oxide, which the added thickness mostly repeats.", "note": "This is one small glass. Its step scatters from glass to glass by 0.6 to 1.2 V, depending on the layer, so only the mean of many is a prediction. A state's shares are as the DFT code divides it among the atoms, and another division would give other shares.", "zero_of_the_shifts": "The blank only adds HfO₂ to HfO₂, which should shift nothing, yet its vacuum step lies 0.26 ± 0.05 V from that of the stack with no layer, for an unknown cause. So the zero of these shifts is unsure by about that much, and those from the blank were mostly more negative than the measured ones.", "threshold_shift_of_all_cells_V": {"mean": -0.427, "standard_error": 0.062, "cells": 127, "mean_from_the_stack_with_no_layer": -0.159}, "r2SCAN": {"vacuum_step_hafnia_less_silica_eV": -1.693, "slab_gap_eV": 1.571, "highest_filled_state_shares": {"O": 0.93, "Si": 0.07, "Hf": 0.0, "Ce": 0.0, "Lu": 0.0}, "lowest_empty_state_shares": {"O": 0.04, "Si": 0.0, "Hf": 0.0, "Ce": 0.95, "Lu": 0.0}, "threshold_shift_V": 0.109, "largest_force_left_eV_per_angstrom": 0.12, "dopants": {"Ce": {"effective_coordination_number": 5.42, "oxygen_bond_angstrom": 2.246, "share_of_its_oxygens_on_Si": 0.29, "share_of_its_oxygens_on_Hf": 0.68}, "Lu": {"effective_coordination_number": 5.39, "oxygen_bond_angstrom": 2.232, "share_of_its_oxygens_on_Si": 0.09, "share_of_its_oxygens_on_Hf": 0.64}}, "Si_O_Si_bridges": 42, "oxygens_on_one_Si": 11, "O_O_bonds": 0}, "structure_from_the_learned_potentials": {"cell_angstrom": [10.5, 10.5, 30.0], "elements": "O O Si O O O O Si O O O Si O O O Si O Si Si O O O O O O O Si O Si Si O O O Si O O Si O Si O Si O O O O Si O O Si O Si O O O O Si O O Si O O Si Si O O Si Si O Si Si O O O Hf O Hf O Hf Hf Hf Hf Hf O O O O O Hf O O O O O O O Hf O Hf O Hf O Hf O O Hf O Hf O Hf O O O Hf O O O O Hf O O O O O Hf O Hf Hf O O O Hf O Hf O O O O Hf O Hf O O O O Ce O O O Ce O Ce O O O O O Lu Ce Ce O O O Ce Lu O O O", "tags": "01110110011110011111010011011001010100000110011000001100011110110000110111122212122222121112121122212221112212111122212212121121121111112222212111111111111111111111111", "positions_angstrom": [[8.967, 6.445, 8.511], [7.156, 10.068, 12.942], [1.498, 3.437, 12.136], [3.564, 4.837, 9.525], [9.405, 0.626, 8.397], [9.117, 7.935, 13.78], [9.188, 4.858, 10.609], [9.169, 3.607, 6.642], [5.308, 5.463, 5.684], [8.435, 5.125, 13.208], [5.863, 9.133, 10.862], [6.111, 7.522, 10.98], [1.442, 9.638, 12.256], [7.286, 8.563, 8.275], [1.901, 3.538, 7.924], [8.69, 0.642, 16.34], [7.951, 0.233, 10.528], [2.046, 4.381, 9.285], [9.401, 10.473, 9.857], [2.924, 9.529, 10.116], [4.008, 9.13, 7.764], [1.808, 1.87, 12.509], [6.119, 5.39, 8.116], [0.86, 5.498, 9.184], [3.918, 6.822, 15.931], [4.123, 9.476, 16.94], [3.455, 10.267, 8.759], [0.444, 2.976, 17.015], [0.746, 0.633, 12.228], [6.698, 5.622, 6.564], [3.082, 10.198, 5.602], [0.029, 0.692, 10.766], [2.336, 0.606, 7.936], [6.686, 10.376, 11.463], [7.866, 4.524, 6.217], [10.2, 0.077, 16.607], [9.377, 0.523, 6.77], [7.292, 7.122, 6.208], [1.704, 3.716, 6.322], [3.676, 7.601, 5.468], [1.979, 0.696, 6.341], [0.185, 6.198, 12.271], [5.057, 6.86, 9.978], [3.804, 6.419, 7.648], [4.608, 0.813, 9.282], [1.731, 6.36, 12.737], [5.704, 3.342, 9.726], [8.884, 2.026, 6.318], [8.414, 7.812, 9.186], [9.402, 3.874, 8.227], [4.685, 5.792, 8.839], [0.396, 0.261, 6.193], [1.7, 3.43, 10.536], [10.438, 3.608, 12.559], [2.661, 4.949, 5.759], [9.754, 5.168, 9.132], [0.123, 4.007, 5.96], [5.681, 0.312, 15.098], [6.834, 9.85, 14.495], [2.449, 7.268, 11.566], [7.67, 7.334, 10.541], [7.172, 8.71, 6.641], [9.626, 4.968, 12.157], [5.774, 1.228, 11.501], [8.358, 9.813, 6.272], [4.127, 9.036, 6.147], [3.829, 6.07, 6.065], [2.122, 2.226, 5.765], [2.757, 8.877, 11.604], [5.35, 1.932, 10.127], [5.762, 9.239, 5.975], [9.586, 8.861, 9.616], [5.511, 7.394, 18.428], [7.37, 3.387, 19.093], [0.327, 1.861, 20.64], [3.856, 9.556, 22.997], [0.354, 5.674, 24.477], [2.103, 1.719, 24.1], [3.742, 8.727, 18.869], [7.351, 4.312, 23.007], [3.813, 3.176, 18.595], [2.104, 6.971, 24.105], [9.094, 5.722, 22.525], [7.356, 8.12, 24.532], [9.092, 0.471, 22.514], [0.354, 8.117, 24.528], [1.952, 4.733, 18.736], [0.353, 4.308, 23.002], [3.73, 4.647, 20.865], [3.772, 9.839, 20.77], [7.276, 1.934, 20.649], [5.606, 8.441, 22.716], [7.348, 5.94, 15.554], [2.102, 5.721, 22.522], [7.466, 4.632, 20.769], [0.414, 8.603, 19.191], [7.351, 2.867, 24.529], [7.353, 9.558, 22.997], [9.1, 3.195, 22.713], [9.16, 6.002, 20.296], [9.103, 8.441, 22.713], [0.352, 9.557, 22.998], [7.348, 0.425, 24.471], [0.323, 4.588, 20.824], [7.509, 6.829, 13.805], [7.342, 9.9, 20.81], [9.099, 1.721, 24.099], [5.602, 3.195, 22.716], [2.108, 0.771, 20.432], [5.605, 5.724, 22.523], [3.869, 1.918, 20.447], [5.464, 10.015, 18.899], [0.284, 3.296, 19.072], [6.29, 8.347, 14.768], [3.855, 0.422, 24.47], [2.105, 3.192, 22.71], [0.354, 2.865, 24.522], [9.051, 0.83, 20.444], [5.601, 0.472, 22.512], [3.854, 8.116, 24.527], [5.688, 2.08, 18.635], [2.104, 8.442, 22.713], [1.996, 7.508, 18.248], [5.605, 6.971, 24.11], [7.164, 3.934, 17.13], [5.346, 0.61, 17.079], [5.601, 1.718, 24.1], [8.622, 2.123, 15.745], [8.296, 10.034, 15.172], [0.345, 0.424, 24.47], [5.572, 0.832, 20.447], [9.031, 2.178, 18.873], [2.093, 5.862, 20.403], [1.985, 9.938, 15.298], [9.296, 7.426, 18.647], [0.506, 9.788, 20.889], [7.35, 5.675, 24.487], [9.102, 6.972, 24.109], [3.85, 2.864, 24.529], [3.854, 4.308, 23.004], [2.1, 0.469, 22.517], [0.441, 7.124, 20.561], [3.853, 5.674, 24.479], [3.79, 4.435, 16.948], [0.099, 9.155, 14.525], [2.001, 2.136, 18.839], [6.042, 6.917, 12.458], [0.119, 5.584, 16.011], [5.517, 6.125, 20.378], [2.008, 10.045, 18.727], [5.62, 5.578, 16.775], [1.853, 7.226, 14.119], [3.73, 1.787, 17.033], [10.249, 0.484, 13.466], [5.492, 4.578, 18.902], [7.468, 7.204, 20.433], [1.623, 1.064, 16.888], [9.18, 4.189, 16.067], [7.505, 8.736, 18.846], [2.271, 4.76, 12.774], [9.175, 4.693, 18.737], [3.594, 7.247, 20.302], [3.803, 8.678, 14.84], [2.098, 5.859, 16.774], [3.891, 9.132, 12.726], [9.331, 9.93, 19.031], [7.444, 0.284, 17.366]]}, "structure_after_r2SCAN": {"cell_angstrom": [10.5, 10.5, 30.0], "elements": "O O Si O O O O Si O O O Si O O O Si O Si Si O O O O O O O Si O Si Si O O O Si O O Si O Si O Si O O O O Si O O Si O Si O O O O Si O O Si O O Si Si O O Si Si O Si Si O O O Hf O Hf O Hf Hf Hf Hf Hf O O O O O Hf O O O O O O O Hf O Hf O Hf O Hf O O Hf O Hf O Hf O O O Hf O O O O Hf O O O O O Hf O Hf Hf O O O Hf O Hf O O O O Hf O Hf O O O O Ce O O O Ce O Ce O O O O O Lu Ce Ce O O O Ce Lu O O O", "tags": "01110110011110011111010011011001010100000110011000001100011110110000110111122212122222121112121122212221112212111122212212121121121111112222212111111111111111111111111", "positions_angstrom": [[8.967, 6.445, 8.511], [7.067, 10.062, 13.02], [1.467, 3.403, 12.108], [3.555, 4.845, 9.528], [9.405, 0.626, 8.397], [9.009, 7.755, 13.928], [9.168, 4.835, 10.593], [9.169, 3.607, 6.642], [5.308, 5.463, 5.684], [8.361, 5.05, 13.156], [5.828, 9.098, 10.937], [6.113, 7.491, 10.997], [1.413, 9.611, 12.265], [7.286, 8.563, 8.275], [1.901, 3.538, 7.924], [8.588, 0.346, 16.498], [7.936, 0.165, 10.57], [2.044, 4.378, 9.283], [9.378, 10.46, 9.856], [2.938, 9.536, 10.143], [4.008, 9.13, 7.764], [1.767, 1.838, 12.507], [6.119, 5.39, 8.116], [0.86, 5.498, 9.184], [3.785, 6.539, 16.062], [4.058, 9.17, 17.073], [3.455, 10.267, 8.759], [0.355, 2.714, 17.238], [0.709, 0.598, 12.243], [6.698, 5.622, 6.564], [3.082, 10.198, 5.602], [-0.006, 0.676, 10.785], [2.336, 0.606, 7.936], [6.66, 10.346, 11.509], [7.866, 4.524, 6.217], [10.097, -0.221, 16.75], [9.377, 0.523, 6.77], [7.292, 7.122, 6.208], [1.704, 3.716, 6.322], [3.676, 7.601, 5.468], [1.979, 0.696, 6.341], [0.128, 6.167, 12.279], [5.059, 6.861, 9.975], [3.804, 6.419, 7.648], [4.608, 0.813, 9.282], [1.687, 6.318, 12.686], [5.71, 3.34, 9.764], [8.884, 2.026, 6.318], [8.414, 7.812, 9.186], [9.402, 3.874, 8.227], [4.685, 5.792, 8.839], [0.396, 0.261, 6.193], [1.69, 3.401, 10.517], [10.411, 3.574, 12.532], [2.661, 4.949, 5.759], [9.754, 5.168, 9.132], [0.123, 4.007, 5.96], [5.624, 0.172, 15.256], [6.733, 9.726, 14.548], [2.388, 7.245, 11.525], [7.671, 7.351, 10.546], [7.172, 8.71, 6.641], [9.58, 4.925, 12.144], [5.771, 1.21, 11.508], [8.358, 9.813, 6.272], [4.127, 9.036, 6.147], [3.829, 6.07, 6.065], [2.122, 2.226, 5.765], [2.732, 8.848, 11.616], [5.356, 1.922, 10.136], [5.762, 9.239, 5.975], [9.594, 8.856, 9.608], [5.429, 7.1, 18.604], [7.264, 3.128, 19.308], [0.229, 1.583, 20.846], [3.759, 9.308, 23.213], [0.257, 5.427, 24.692], [2.006, 1.472, 24.316], [3.648, 8.449, 19.025], [7.254, 4.064, 23.223], [3.741, 2.865, 18.771], [2.007, 6.724, 24.321], [8.997, 5.474, 22.741], [7.259, 7.872, 24.747], [8.995, 0.224, 22.729], [0.257, 7.87, 24.743], [1.872, 4.459, 18.969], [0.256, 4.061, 23.218], [3.639, 4.406, 21.106], [3.683, 9.573, 20.967], [7.16, 1.677, 20.863], [5.51, 8.194, 22.932], [7.136, 5.665, 15.585], [2.006, 5.473, 22.737], [7.377, 4.369, 20.973], [0.319, 8.338, 19.405], [7.254, 2.619, 24.745], [7.256, 9.31, 23.213], [9.003, 2.948, 22.929], [9.073, 5.742, 20.504], [9.006, 8.194, 22.929], [0.256, 9.309, 23.214], [7.251, 0.177, 24.687], [0.235, 4.317, 21.049], [7.399, 6.649, 13.884], [7.233, 9.637, 21.01], [9.002, 1.473, 24.315], [5.505, 2.947, 22.931], [2.022, 0.499, 20.642], [5.508, 5.476, 22.739], [3.798, 1.653, 20.631], [5.364, 9.725, 19.081], [0.2, 3.022, 19.307], [6.178, 8.22, 14.776], [3.758, 0.174, 24.686], [2.008, 2.944, 22.926], [0.257, 2.617, 24.738], [8.94, 0.578, 20.656], [5.504, 0.224, 22.727], [3.757, 7.869, 24.743], [5.635, 1.78, 18.786], [2.007, 8.194, 22.929], [1.88, 7.261, 18.405], [5.508, 6.723, 24.325], [7.101, 3.798, 17.365], [5.26, 0.304, 17.238], [5.505, 1.47, 24.316], [8.502, 1.867, 16.017], [8.21, 9.873, 15.221], [0.249, 0.176, 24.686], [5.478, 0.541, 20.643], [8.922, 1.922, 19.088], [2.003, 5.585, 20.636], [1.904, 9.737, 15.424], [9.208, 7.159, 18.85], [0.442, 9.515, 21.099], [7.254, 5.427, 24.703], [9.006, 6.724, 24.325], [3.754, 2.616, 24.745], [3.757, 4.061, 23.22], [2.004, 0.222, 22.733], [0.351, 6.856, 20.766], [3.757, 5.426, 24.695], [3.704, 4.127, 17.13], [0.012, 9.055, 14.512], [1.909, 1.858, 19.054], [6.031, 6.83, 12.452], [0.088, 5.336, 16.162], [5.421, 5.834, 20.58], [1.92, 9.779, 18.916], [5.497, 5.327, 16.92], [1.82, 7.183, 14.07], [3.632, 1.469, 17.237], [10.209, 0.418, 13.486], [5.368, 4.275, 19.121], [7.378, 6.929, 20.624], [1.522, 0.762, 17.099], [9.114, 3.935, 16.317], [7.408, 8.464, 19.051], [2.239, 4.733, 12.742], [9.114, 4.433, 18.949], [3.488, 6.97, 20.449], [3.677, 8.43, 14.915], [2.006, 5.55, 17.022], [3.818, 9.019, 12.813], [9.241, 9.671, 19.257], [7.362, -0.101, 17.515]]}, "run_times": ["melt and quench of 2 cells with the learned potential PET-MAD, 64 runs (167 atoms): 2,022 to 11,481 s each on 4 vCPUs (AMD EPYC, Intel Xeon).", "r²SCAN relaxation, 128 runs (167 atoms): 419 to 11,751 s each on 16 vCPUs (AMD EPYC, Intel Xeon).", "HSE06 single point, 4 runs (167 atoms): 603 to 1,278 s each on 16 vCPUs (AMD EPYC, Intel Xeon)."]}